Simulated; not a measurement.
{"formula": "TiSn7O16", "space_group": "Immm", "property": "point defect", "of": {"defect": "Mn on Sn's site", "site": ["Sn", "2c", 0.5, 0.5, 0]}, "method": {"name": "HSE06 supercell at one k-point, with the atoms held where r²SCAN left them after a search in PBEsol, and corrected for its size", "program": "VASP 6.6.1, with our DFT code for the band gap and the permittivities, and pydefect 0.10.1 for the correction", "known_error": "Twelve levels of V to Ni in five semiconductors, none an oxide or halide, lay 0.2 eV too near the valence band on average and up to 0.75."}, "notes": ["Charges from +3 to −1 were calculated, in a supercell of 96 atoms whose images lie 9.5 Å apart. There, at one mean-value k-point, away from Γ, VASP relaxed 28 defect structures with PBEsol, and then, with r²SCAN, the best at each charge that the defect held. A relaxation stops, often at its first step in the second functional, once it is predicted to gain under 4 meV more in the first or 8 meV in the second, and that gain is counted. One that runs out of steps may have up to 50 meV left. The size correction (after Kumagai and Oba) uses a static permittivity of 13.3 to 18.1 by axis. Of two sites it is on the one that is lowest at a charge of +3, by 0.01 eV in PBEsol. Its other charges were started only there, and on another site its levels may differ. Of the four sites that Sn has, only three were calculated.", "VASP then ran HSE06 on three of the defect's structures and on the perfect cell, with the atoms held. Those are the states that were stable in r²SCAN or might become so, and the hybrid hasn't tested any other charge. The valence-band top is the perfect cell's highest level, moved by r²SCAN's step from its k-point to the true top, and the gap of 3.4 eV is HSE06's by our DFT code. These values leave out spin–orbit coupling, which hardly changes the ground state's gap.", "Only the nearest neighbours are listed, so longer bonds may be left out.", "The remaining notes are on the crystal's structure and ground state.", "The gap in r²SCAN is typically 20 to 30% too narrow, by our tests."], "caution": "Some of these results are doubtful; see the notes after them.", "structure": {"cell": {"a": 6.7, "b": 6.708, "c": 12.692}, "sites": [["Ti", "2a", 0, 0, 0], ["Sn", "2c", 0.5, 0.5, 0], ["Sn", "4i", 0, 0, 0.2474], ["Sn", "4j", 0.5, 0, 0.1236], ["Sn", "4j", 0.5, 0, 0.3757], ["O", "4e", 0.2988, 0, 0], ["O", "4f", 0.1955, 0.5, 0], ["O", "8l", 0, 0.1904, 0.1189], ["O", "8l", 0, 0.1944, 0.374], ["O", "8m", 0.3058, 0, 0.2499]], "relaxed_in": "r²SCAN", "starting_structure": "an ordered model of a disordered alloy, made by putting other elements into a structure from the Materials Project or the Crystallography Open Database and relaxing it with the learned potential PET-OMat"}, "values": {"host_band_gap_eV": 3.39, "stable_charges": [0, -1], "transition_levels": [{"charges": "0/-1", "above_valence_band_eV": 2.39, "below_conduction_band_eV": 1.0}]}, "ground_state": {"method": "r²SCAN", "program": "our DFT code", "energy_above_hull_meV_per_atom": 15, "magnetic_order": "none"}, "notes_on_the_results": {"notes": ["As the Fermi level rises through the gap, the defect's charge goes from 0 to −1. (0/−1) lies 2.39 eV above the valence-band top and 1.00 eV below the conduction-band bottom. No positive state was found to be stable in the gap (though the crossing (+1/0) lies only 0.01 eV inside the valence band).", "Counting from the valence-band top, the study from r²SCAN's energies, in the same gap, has (0/−1) at 3.05 eV.", "At a charge of 0, with three unpaired electrons and 95% of the atoms' spin on one Mn, it has 6 O at 1.92 Å, where Sn had 6 O at 2.06 Å. At a charge of −1, with four unpaired electrons and 94% of the atoms' spin on one Mn, it has 6 O at 1.98 to 2.06 Å, where Sn had 6 O at 2.06 Å.", "At a charge of −1 at least one starting structure didn't settle, or rearranged the whole cell, and is left out. It didn't settle on every site, so a lower one may have been missed. Where Mn has a partly filled d or f shell, its levels are less sure, since its structures and spins are r²SCAN's, and a hybrid too can misplace such a shell.", "In the study in r²SCAN, the last electron at a charge of −1 is bound hardly more deeply, if at all, than one that traps itself in the perfect crystal, which gains 0.21 eV with its self-interaction avoided. So it may belong or pass to the host, and that charge may not be stable. In such a compound of Ti, HSE06's gap may be too wide as well as too narrow, and the levels' depths err with it."]}, "run_times": {"this_property": ["Our DFT code, r²SCAN single point (24 atoms, 32 k-points): 19 s on 4 vCPUs (Intel Xeon).", "Our DFT code, HSE06 single point (24 atoms, 32 k-points): 62 s on 16 vCPUs (AMD EPYC).", "Our DFT code, r²SCAN single point with band energies (24 atoms, 75 k-points, bands at 4 k-points): 23 s on 4 vCPUs (Intel Xeon).", "Our DFT code, r²SCAN DFPT Γ-point phonons, permittivity and Born charges with their ground state (24 atoms, 72 k-points, further k-points of its own for the field's response): 95 s on 16 vCPUs (AMD EPYC).", "pydefect, finite-size charge corrections, 27 runs: 2 to 4 s each on 4 vCPUs, summing to 67 s.", "Its runs, timed or not, include those on the perfect crystal, and the semilocal search for the defect's structures."]}}